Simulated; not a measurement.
{"formula": "Dy2NiSn6", "space_group": "Cmmm", "property": "Mössbauer parameters", "of": {"nucleus": "119Sn"}, "method": {"name": "r²SCAN", "program": "our DFT code", "known_error": "In our tests its isomer shifts missed 27 measured ones by 0.12 mm/s on average, and its splittings were typically a quarter off, and too large for tin(II)."}, "notes": ["The parameters are for atoms at rest. Velocities are for the γ ray of 23.87 keV. The splitting has the sign of eQVzz, for the excited level's tabulated quadrupole moment Q of −132 mb (Stone, IAEA, INDC(NDS)-0833, 2021). A site's number counts its element's sites in the structure's order.", "The isomer shift is against CaSnO₃ or SnO₂, from the density at the nucleus by a straight line that is fitted to the measured shifts of 27 sites. How well it ranks similar crystals hasn't been tested. Any hyperfine field from the 4f moments of Dy is left out.", "Spin–orbit coupling is left out, which can move the gradients at and beside Sn. In our tests it moved some heavy elements' by next to nothing, and Bi's in Bi₂Se₃ by over half.", "Where the asymmetry is near 1, the signs and Vzz's axis say little.", "The remaining notes are on the crystal's structure and ground state.", "Dy is calculated as trivalent, with its 4f electrons held in the core, so their moment and levels are left out. Its PAW file is pslibrary's, regenerated with an added f projector that was set by agreement with VASP.", "The ground state's values with spin–orbit coupling are our DFT code's without it, plus the changes that VASP finds in r²SCAN, since our DFT code can't add it with our PAW files that hold 4f electrons in the core."], "values": {"sites": {"Sn1": {"isomer_shift_mm_per_s": 2.04, "quadrupole_splitting_mm_per_s": 0.6, "Vzz_1e21_V_per_m2": -6.47, "asymmetry": 0.88, "Vzz_axis": "along b"}, "Sn2": {"isomer_shift_mm_per_s": 2.04, "quadrupole_splitting_mm_per_s": -0.68, "Vzz_1e21_V_per_m2": 7.36, "asymmetry": 0.84, "Vzz_axis": "along c"}, "Sn3": {"isomer_shift_mm_per_s": 2.1, "quadrupole_splitting_mm_per_s": 1.5, "Vzz_1e21_V_per_m2": -16.3, "asymmetry": 0.83, "Vzz_axis": "along c"}}, "mean_isomer_shift_mm_per_s": 2.06}, "structure": {"cell": {"a": 4.325, "b": 22.806, "c": 4.384}, "sites": [["Dy", "4i", 0, 0.1755, 0], ["Ni", "2c", 0.5, 0, 0.5], ["Sn", "4i", 0, 0.4318, 0], ["Sn", "4j", 0, 0.0688, 0.5], ["Sn", "4j", 0, 0.2934, 0.5]], "relaxed_in": "r²SCAN", "starting_structure": "a calculated one from the Materials Project"}, "ground_state": {"method": "r²SCAN", "program": "our DFT code", "energy_above_hull_meV_per_atom": 0, "magnetic_order_without_4f_moments": "none"}, "notes_on_the_results": {"notes": ["By Löwdin's projections, Sn1's valence shell holds 1.43 s and 2.67 p electrons, of which the p orbital along the axis of Vzz holds 0.95 electrons, and the two across it 0.86 each on average; Sn2's valence shell holds 1.43 s and 2.66 p electrons, of which the p orbital along the axis of Vzz holds 0.82 electrons, and the two across it 0.92 each on average; Sn3's valence shell holds 1.40 s and 2.81 p electrons, of which the p orbital along the axis of Vzz holds 1.09 electrons, and the two across it 0.86 each on average. These counts move charge from anions to cations, so they compare only between sites with like neighbours, and to about 0.03 electron. In our tests such counts followed large changes of a gradient, but not always those of about 10%. In a few test crystals an s electron was worth about +3.6 mm/s of shift, and a p electron −0.4."]}, "run_times": {"this_property": ["Our DFT code, r²SCAN single point with electric field gradients, 2 runs (9 atoms): 20 s (880 k-points) and 38 s (1,980 k-points) on 16 vCPUs (AMD EPYC).", "Our DFT code, r²SCAN single point (9 atoms, 480 k-points): 47 s on 4 vCPUs (AMD EPYC).", "Together these used 19 vCPU-minutes."]}}